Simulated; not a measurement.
{"formula": "TiV2Pd8", "space_group": "C2/m", "property": "electric field gradients and quadrupole couplings", "method": {"name": "r²SCAN", "program": "our DFT code", "known_error": "In our tests on 74 crystals, none a known magnet or with a U, 83 quadrupole couplings lay typically 10% from the measured ones, but small ones can be far off, and in four salts with nearly degenerate d orbitals Fe's Mössbauer splittings were mostly 1.6 to 3 times too large."}, "notes": ["The gradients are for atoms at rest. Vzz is the tensor's principal value of largest size. A coupling is the size of eQVzz/h, for the isotope's tabulated quadrupole moment Q (Stone, IAEA, INDC(NDS)-0833, 2021). A site's number counts its element's sites in the structure's order.", "The gradients are those of the magnetic state, whose order, uneven filling of the orbitals or slight distortion can give a site a gradient or an asymmetry that the structure's symmetry forbids. Where it makes a site's atoms differ, the largest is given. An NQR line leaves out the hyperfine field of that order, which would split it.", "The remaining notes are on the crystal's structure and ground state.", "A non-collinear magnetic order, of which none was calculated, may be lower.", "r²SCAN can give a metal moments that are too large, or that the real one lacks, and can choose the wrong order."], "caution": "Some of these results are doubtful; see the notes after them.", "structure": {"cell": {"a": 13.945, "b": 3.917, "c": 6.178, "beta": 106.41}, "sites": [["Ti", "2a", 0, 0, 0], ["V", "4i", 0.2765, 0, 0.3554], ["Pd", "4i", 0.0981, 0, 0.4539], ["Pd", "4i", 0.1805, 0, 0.9172], ["Pd", "4i", 0.3595, 0, 0.8087], ["Pd", "4i", 0.4557, 0, 0.2685]], "relaxed_in": "r²SCAN", "starting_structure": "a calculated one from the Alexandria database"}, "values": {"sites": {"Ti": {"Vzz_1e21_V_per_m2": 1.18, "asymmetry": 0.89, "isotope": "49Ti", "quadrupole_coupling_size_MHz": 7.03, "highest_NQR_line_MHz": 1.38}, "V": {"Vzz_1e21_V_per_m2": 0.93, "asymmetry": 0.74, "Vzz_axis": "along its bonds to Pd and V", "isotope": "51V", "quadrupole_coupling_size_MHz": 1.17, "highest_NQR_line_MHz": 0.235}, "Pd1": {"Vzz_1e21_V_per_m2": 3.57, "asymmetry": 0.13, "isotope": "105Pd", "quadrupole_coupling_size_MHz": 57.0, "highest_NQR_line_MHz": 17.1}, "Pd2": {"Vzz_1e21_V_per_m2": -2.55, "asymmetry": 0.83, "isotope": "105Pd", "quadrupole_coupling_size_MHz": 40.7, "highest_NQR_line_MHz": 11.1}, "Pd3": {"Vzz_1e21_V_per_m2": -8.23, "asymmetry": 0.73, "isotope": "105Pd", "quadrupole_coupling_size_MHz": 131, "highest_NQR_line_MHz": 36.3}, "Pd4": {"Vzz_1e21_V_per_m2": -4.2, "asymmetry": 0.97, "isotope": "105Pd", "quadrupole_coupling_size_MHz": 67.0, "highest_NQR_line_MHz": 17.8}}}, "ground_state": {"method": "r²SCAN", "program": "our DFT code", "energy_above_hull_meV_per_atom": 45, "magnetic_order": "antiferromagnetic"}, "notes_on_the_results": {"notes": ["By Löwdin's projections, V's d orbitals hold 3.73 electrons, and dxy + dx²−y² − (dxz + dyz)/2 − dz² is +0.04, with z along the axis of Vzz. These counts move charge from anions to cations, so they compare only between sites with like neighbours, and to about 0.03 electron. A positive imbalance makes Vzz more positive, but uneven p orbitals, which aren't counted, often outweigh it.", "The gradient at Pd1, Pd2, Pd3 and Pd4 is what is left of large parts that cancel. In our repeats of gradients over 0.3 × 10²¹ V/m² that passed our other checks, our DFT code's and VASP's sizes differed by over a quarter at 3 of 36 sites of Pd and 12 of 55 of Pt.", "At Ti, Pd1, Pd2, Pd3 and Pd4, a coarser mesh of k-points may change the gradient by up to a quarter, or by 0.04 × 10²¹ V/m² where it is small.", "Where the asymmetry is near 1, Vzz's sign and axis say little."]}, "run_times": {"this_property": ["Our DFT code, r²SCAN single point with electric field gradients (22 atoms, 648 k-points, spin-polarised): 5.5 min on 32 vCPUs (Intel Xeon).", "Our DFT code, r²SCAN single point with electric field gradients (22 atoms, 336 k-points, spin-polarised): 2.4 min on 16 vCPUs (AMD EPYC).", "Our DFT code, r²SCAN single point (22 atoms, 320 k-points, spin-polarised): 3.6 min on 16 vCPUs (AMD EPYC).", "Together these used 4.5 vCPU-hours."]}}